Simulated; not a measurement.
{"formula": "CeFe2Si2", "space_group": "I4/mmm", "property": "Raman spectrum", "method": {"name": "harmonic modes at Γ, from force constants by displacements in r²SCAN", "program": "The DFT code, with our own scripts for the modes and their symmetries", "known_error": "In our tests on 8 metals, half of 23 measured Raman lines were met within 2.1%, but three were 13 to 15% off."}, "notes": ["Only a few kinds of bond are examined in naming a mode's motion, so it may also stretch others.", "The lines' areas aren't calculated.", "Scattering by magnons is left out.", "The k-points can move a metal's low modes far: in our tests a denser mesh raised one by half in one metal, and made a large imaginary one real in another.", "The remaining notes are on the crystal's structure and ground state.", "r²SCAN leaves the 4f electron of trivalent Ce at the Fermi level, which can make an insulator a metal. A partly filled 4f shell has several states in r²SCAN, and a calculation can end in one that is up to 0.1 eV per atom above the lowest.", "r²SCAN can give a metal moments that are too large, or that the real one lacks, and can choose the wrong order."], "caution": "Some of these results are doubtful; see the notes after them.", "structure": {"cell": {"a": 3.941, "c": 10.59}, "sites": [["Ce", "2a", 0, 0, 0], ["Fe", "4d", 0, 0.5, 0.25], ["Si", "4e", 0, 0, 0.3832]], "relaxed_in": "r²SCAN", "starting_structure": "a calculated one from the Materials Project"}, "values": {"lines_allowed_by_symmetry": 4, "strongest_line_cm-1": null, "strongest_line_percent_of_area": null, "strongest_line_efficiency_1e-9_per_cm_per_sr": null, "total_efficiency_1e-9_per_cm_per_sr": null, "lines": [{"frequency_cm-1": 136, "symmetry": "Eg", "kinetic_energy_and_motion": "Fe 81%, Si 19%"}, {"frequency_cm-1": 225, "symmetry": "B1g", "kinetic_energy_and_motion": "Fe 100%"}, {"frequency_cm-1": 349, "symmetry": "Eg", "kinetic_energy_and_motion": "Si 81%, Fe 19%; stretches Fe–Si"}, {"frequency_cm-1": 356, "symmetry": "A1g", "kinetic_energy_and_motion": "Si 100%; stretches Si–Si and Fe–Si"}], "optical_modes_by_where_symmetry_allows_them": {"Raman": "A1g + B1g + 2Eg", "infrared": "2A2u + 2Eu"}}, "ground_state": {"method": "r²SCAN", "program": "dft", "energy_above_hull_meV_per_atom": 0, "magnetic_order": "ferromagnetic"}, "notes_on_the_results": {"notes": ["In r²SCAN the crystal has no gap, so any laser would be in resonance.", "A separate calculation of its harmonic spectrum, by frozen waves, found no imaginary mode at its own wavevectors."]}, "run_times": {"this_property": ["r²SCAN finite-difference Γ-point phonons with their ground state (5 atoms, 1,125 k-points, spin-polarised): 2.6 min on 16 vCPUs (Intel Xeon)."]}}